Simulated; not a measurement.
{"formula": "Cd2Re2O7", "space_group": "I-4m2", "property": "sound speeds, the Debye temperature, and rough estimates of the thermal conductivity", "method": {"name": "Christoffel's equation for sound, starting from the crystal as relaxed in RPBE", "program": "dft", "run_in": "RPBE", "by_quantity": ["Debye temperature, longitudinal speed of sound, transverse speed of sound: RPBE, from the elastic constants"], "in_general": "The elastic constants, from strained cells in the ground state's own method, give the speeds and the Debye temperature. Cahill's model gives the conductivity of a glass, and Slack's formula a rough one for the crystal, with no scattering calculated and the anharmonicity guessed from Poisson's ratio. In our test on 51 measured crystals, with r²SCAN's elastic constants, Slack's was typically off by a factor of 2.6, either way. The ground state's own program gives the stresses. Our own scripts fit the elastic constants to them, and apply the published formulas.", "caveats": ["The ground state's runs didn't search the filling of the open d or f shell, so a state of lower energy, perhaps with a gap, may have been missed."]}, "values": {"longitudinal_sound_speed_of_a_polycrystal_in_km/s": 5.48, "shear_sound_speed_of_a_polycrystal_in_km/s": 2.95, "Debye_mean_of_the_sound_speeds_in_km/s": 3.29, "highest_sound_speed_in_any_direction_in_km/s": 5.56, "lowest_sound_speed_in_any_direction_in_km/s": 2.79, "acoustic_impedance_of_a_polycrystal_in_MRayl": 45.3, "Debye_temperature_from_the_elastic_constants_in_K": 418, "least_lattice_thermal_conductivity_at_300_K_by_Cahill's_model_in_W/(m_K)": 1.01, "lattice_thermal_conductivity_at_300_K_by_Slack's_formula_in_W/(m_K)": null}, "structure": {"cell": {"a": 7.379, "c": 10.454}, "sites": [["Cd", "8i", 0.2355, 0, 0.8596], ["Re", "8i", 0.2521, 0, 0.3772], ["O", "2a", 0, 0, 0], ["O", "2c", 0, 0.5, 0.25], ["O", "4e", 0, 0, 0.2972], ["O", "4f", 0, 0.5, 0.5803], ["O", "8g", 0.3214, 0.3214, 0], ["O", "8h", 0.3025, 0.8025, 0.25]], "relaxed_in": "RPBE", "starting_structure": "a measured one from the Crystallography Open Database"}, "notes_on_the_results": {"notes": ["Sound, from the elastic constants by the DFT code's RPBE: in a polycrystal 5.48 km/s lengthwise and 2.95 in shear, from a bulk modulus of 152 GPa, a shear modulus of 72.1 GPa and a density of 8.27 g/cm³. Its acoustic impedance is 45.3 MRayl.", "The three waves' speeds in km/s are 5.44, 3.08 and 2.86 along a; 5.42, 3.08 and 3.08 along c. Over all directions they range from 2.79 to 5.56.", "Debye temperature: 418 K, from a mean speed of 3.29 km/s, which is over the single crystal's directions and weights the slowest waves most.", "Cahill's model gives 1.01 W/(m K) at 300 K for the conductivity that its lattice would have as a glass, which is roughly the least that it could have.", "In RPBE it is a metal, whose electrons carry and scatter heat, so Slack's estimate is left out."]}, "run_times": {"this_calculation": ["RPBE relaxation in a fixed cell for the elastic constants, 9 runs (44 atoms, 384 k-points, spin-polarised): from 10 min (7 steps) to 3.4 h (12 steps) on 16 vCPUs, summing to 11 h."]}}